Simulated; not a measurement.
{"formula": "La4GeSb2Se", "space_group": "P2/m", "property": "Bader charges", "method": {"name": "r²SCAN+rVV10, with Bader's analysis of the density", "program": "our DFT code", "known_error": "In our tests on over 100 crystals, our DFT code's and VASP's mean charges of an element differed by 0.01 e in the median, and by about 0.3 e at most, in perchlorates, where our DFT code's match a calculation with all the electrons."}, "notes": ["Sites are numbered by element in the order of the structure's list, and are given only where an element's atoms differ by 0.05 e or more.", "A Bader charge is not an oxidation state: in a salt it's usually smaller, and in an alloy it also counts how the atoms share the space.", "Our own script averages the atoms' charges, and gives any maximum of the density on a bond between two like atoms of a non-metal or metalloid to those atoms.", "Electrons between the atoms, as in an electride, count as an atom's unless the density has a maximum there.", "The values leave out spin–orbit coupling."], "values": {"mean_charges_e": {"La": 1.58, "Ge": -1.78, "Sb": -1.58, "Se": -1.39}, "charges_of_unlike_sites_e": {"La1": 1.61, "La2": 1.56, "Sb1": -1.61, "Sb2": -1.55}, "mean_basin_volumes_Å3": {"La": 24.2, "Ge": 38.0, "Sb": 43.3, "Se": 35.5}}, "structure": {"cell": {"a": 7.77, "b": 4.494, "c": 7.799, "beta": 109.35}, "sites": [["La", "2m", 0.2469, 0, 0.7604], ["La", "2n", 0.2421, 0.5, 0.2369], ["Ge", "1a", 0, 0, 0], ["Sb", "1f", 0, 0.5, 0.5], ["Sb", "1g", 0.5, 0, 0.5], ["Se", "1e", 0.5, 0.5, 0]], "relaxed_in": "r²SCAN+rVV10", "starting_structure": "a calculated one from the Alexandria database"}, "ground_state": {"method": "r²SCAN+rVV10", "program": "our DFT code", "energy_above_hull_meV_per_atom": 19, "magnetic_order": "none"}, "run_times": {"this_property": ["Our DFT code, r²SCAN+rVV10 single point with Bader charges (8 atoms, 336 k-points): 18 s on 16 vCPUs (AMD EPYC)."]}}